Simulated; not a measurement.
{"material": "amorphous SiO₂/largely crystalline HfO₂ with an oxide layer of 50% Dy and 50% Ga", "family": "dipole layers between amorphous silica and largely crystalline hafnia", "design": {"dopant": "Ga", "codopant": "Dy", "share": 50}, "added_cations_1e14_per_cm2": {"Dy": 3.63, "Ga": 3.63}, "method": "Learned potentials made this structure. NEP89 quenched the two films, and PET-MAD relaxed them, and then, with every mass set to 25 u, melted the middle of the stack at 5000 K, held it at 3200 K for 4.5 ps, cooled it to 1400 K in 9 ps and then to 100 K, and relaxed it. r²SCAN in our DFT code at 500 eV (PAW, Γ point, dipole correction) then relaxed it for up to 12 steps, towards 0.12 eV/Å. Atoms tagged 0 stayed where the potentials put them, and those tagged 2 moved as one body. The undoped stacks' and crystalline oxides' values were calculated beforehand in our DFT code, with the same PAW files. A threshold shift is the vacuum step of a blank, which is the same stack with a layer of HfO₂, less this stack's. The learned potential is poor for open 4f shells, so it melted Y in place of Dy, and only the DFT relaxation tells the two apart. There Dy is trivalent, with its 4f electrons held in the core, so their levels are left out of the gap.", "check_against_measurements": "This method missed its check: for six elements, differences between mean shifts were 0.32 V off, where 0.25 was allowed and predicting no change gives 0.44. That supports a large change's direction, and not its size. The other quantities are unchecked. Measured with Dy alone, in other stacks: about −0.25 V from a 1 nm cap, of which an unknown share reached the interface (Van Elshocht et al., Journal of Vacuum Science and Technology B 27, 209, 2009). No measured shift was compared for Ga.", "limits": "There is no silicon channel, gate metal or fixed charge, and the layer was put at the interface by hand. The potentials have no explicit long-range electrostatics. PET-MAD's energies favour large dipoles more than r²SCAN's do, so it probably exaggerates differences between layers. The slab's free faces can set its gap. The melt's height is fixed by an assumed volume for each oxide, which the added thickness mostly repeats.", "note": "This is one small glass. Its step scatters from glass to glass by 0.6 to 1.2 V, depending on the layer, so only the mean of many is a prediction. A state's shares are as our DFT code divides it among the atoms, and another division would give other shares.", "caution": "Some of these results are doubtful; see the notes after them.", "zero_of_the_shifts": "The blank only adds HfO₂ to HfO₂, which should shift nothing, yet its vacuum step lies 0.26 ± 0.05 V from that of the stack with no layer, for an unknown cause. So the zero of these shifts is unsure by about that much, and those from the blank were mostly more negative than the measured ones. This layer's mean shift is negative from the blank and positive from the stack with no layer, so the calculation doesn't show which way it moves a threshold.", "threshold_shift_of_all_cells_V": {"mean": -0.204, "standard_error": 0.069, "cells": 127, "mean_from_the_stack_with_no_layer": 0.061}, "r2SCAN": {"vacuum_step_hafnia_less_silica_eV": -3.123, "slab_gap_eV": 3.195, "highest_filled_state_shares": {"Si": 0.03, "O": 0.95, "Hf": 0.0, "Ga": 0.01, "Dy": 0.01}, "lowest_empty_state_shares": {"Si": 0.0, "O": 0.4, "Hf": 0.6, "Ga": 0.0, "Dy": 0.0}, "threshold_shift_V": 2.161, "largest_force_left_eV_per_angstrom": 0.063, "dopants": {"Dy": {"effective_coordination_number": 5.32, "oxygen_bond_angstrom": 2.242, "share_of_its_oxygens_on_Si": 0.33, "share_of_its_oxygens_on_Hf": 0.67}, "Ga": {"effective_coordination_number": 3.9, "oxygen_bond_angstrom": 1.856, "share_of_its_oxygens_on_Si": 0.53, "share_of_its_oxygens_on_Hf": 0.4}}, "Si_O_Si_bridges": 41, "oxygens_on_one_Si": 14, "O_O_bonds": 0}, "structure_from_the_learned_potentials": {"cell_angstrom": [10.5, 10.5, 29.0], "elements": "Si O Si O O Si Si O Si O O O O Si O Si O O O O Si O Si O O Si Si Si O O O O Si O O Si O O O Si O O O Si O Si O O O O O O O Si Si O O O O O O O Si Si Si O Si O O Si O O Hf Hf Hf Hf Hf O O O Hf Hf O Hf Hf O O O O O O Hf O O O O O O Hf Hf O Hf O O O O O O Hf O O O Hf O Hf O Hf Hf O O O O O Hf O Hf O O O O O Hf Hf O Hf Hf O O O O O O O O O O O O Ga O O O Ga O Dy Ga Dy Ga Dy O O O O Dy", "tags": "11110010100100000000010111100001010100101010001010110011000111111111001122212222211122112112121211111212111212122212112122121212122112212111212211111111111111111111", "positions_angstrom": [[7.682, 4.999, 9.108], [6.355, 3.708, 13.022], [0.834, 0.832, 13.258], [6.462, 8.077, 12.068], [0.617, 8.298, 5.772], [5.634, 7.336, 8.453], [7.598, 3.443, 11.991], [6.863, 6.361, 8.902], [7.951, 8.115, 12.63], [8.092, 10.269, 7.848], [0.619, 5.64, 5.908], [4.906, 8.064, 9.671], [3.835, 1.949, 5.282], [0.667, 4.243, 6.738], [4.625, 6.351, 7.627], [8.202, 0.136, 6.254], [4.425, 3.103, 7.523], [7.179, 9.641, 5.442], [0.771, 4.534, 8.336], [8.822, 2.155, 8.483], [4.677, 1.736, 8.362], [7.358, 4.063, 10.44], [8.435, 2.931, 7.116], [2.351, 8.776, 9.81], [4.888, 2.959, 18.296], [1.253, 10.038, 15.731], [3.918, 0.149, 12.805], [1.352, 7.004, 6.368], [7.817, 1.752, 6.131], [5.42, 7.312, 5.28], [9.778, 3.491, 6.416], [4.952, 9.521, 18.055], [3.579, 0.453, 5.925], [8.992, 4.01, 12.566], [2.006, 3.444, 6.305], [3.738, 8.622, 10.613], [9.753, 10.49, 5.774], [1.272, 7.04, 8.001], [3.57, 7.516, 11.829], [5.799, 8.831, 5.847], [8.406, 9.691, 12.651], [2.869, 7.014, 5.819], [4.214, 10.034, 11.3], [7.788, 0.97, 8.897], [6.238, 1.427, 8.686], [0.658, 9.84, 6.27], [9.097, 5.814, 9.395], [2.009, 0.063, 5.715], [0.746, 6.242, 10.475], [0.725, 9.852, 7.879], [8.277, 0.28, 10.26], [4.283, 3.664, 14.87], [3.978, 0.544, 7.503], [3.627, 3.347, 6.128], [9.784, 6.997, 10.328], [1.014, 0.486, 10.093], [5.976, 8.555, 7.44], [4.214, 4.76, 5.529], [7.401, 4.099, 7.639], [8.952, 7.219, 11.683], [10.207, 8.508, 9.845], [3.783, 1.893, 9.723], [4.836, 3.176, 13.331], [1.512, 5.798, 9.047], [8.602, 0.547, 11.813], [1.115, 8.424, 16.143], [0.944, 9.527, 9.433], [7.269, 4.416, 20.039], [4.566, 9.791, 5.364], [4.319, 6.324, 6.024], [10.116, 1.042, 12.208], [2.95, 5.455, 9.578], [6.926, 4.37, 22.188], [9.513, 2.616, 23.286], [4.263, 9.619, 23.279], [4.666, 5.719, 15.535], [9.515, 9.616, 23.284], [8.366, 0.87, 23.712], [5.517, 6.117, 21.703], [2.795, 6.118, 21.899], [1.679, 4.369, 22.19], [3.55, 6.238, 19.732], [2.535, 4.384, 20.037], [8.616, 2.59, 19.761], [9.512, 6.115, 23.286], [5.557, 4.372, 23.663], [9.776, 1.07, 19.365], [9.779, 4.166, 19.475], [0.306, 7.871, 23.652], [2.439, 6.278, 18.064], [2.911, 6.481, 15.242], [1.679, 7.87, 22.183], [0.425, 0.523, 16.758], [8.365, 4.369, 23.714], [9.693, 6.141, 15.976], [0.306, 4.365, 23.66], [6.588, 4.74, 16.093], [1.97, 0.898, 20.083], [1.216, 7.951, 18.128], [0.993, 6.023, 15.082], [4.776, 7.855, 19.847], [6.928, 7.864, 22.184], [7.704, 6.159, 18.017], [2.792, 2.621, 21.902], [7.322, 0.865, 20.114], [4.672, 1.528, 13.257], [10.341, 9.186, 18.895], [0.268, 2.611, 21.704], [3.3, 2.474, 19.584], [8.047, 6.115, 21.892], [7.506, 9.546, 18.114], [5.513, 2.627, 21.703], [6.929, 0.869, 22.184], [2.792, 9.62, 21.891], [8.656, 9.735, 19.695], [5.555, 0.871, 23.651], [6.402, 4.316, 18.071], [3.654, 9.583, 19.689], [8.366, 7.862, 23.712], [6.015, 7.337, 16.378], [8.042, 2.621, 21.898], [3.116, 7.873, 23.71], [7.593, 2.615, 18.061], [4.263, 2.621, 23.289], [8.049, 7.476, 14.124], [1.677, 0.869, 22.185], [5.035, 5.781, 18.402], [3.116, 0.868, 23.71], [0.972, 5.222, 13.3], [0.265, 9.62, 21.699], [5.557, 7.87, 23.655], [7.771, 6.388, 15.725], [6.17, 7.923, 18.293], [3.115, 4.372, 23.72], [4.264, 6.12, 23.288], [8.777, 6.009, 19.704], [5.515, 9.615, 21.696], [4.29, 9.44, 13.796], [7.691, 7.839, 20.06], [4.519, 0.882, 19.813], [0.272, 6.114, 21.705], [2.092, 2.532, 18.008], [0.306, 0.864, 23.658], [8.039, 9.616, 21.902], [2.648, 0.348, 15.538], [2.221, 7.849, 20.088], [0.909, 2.317, 13.975], [10.394, 6.531, 18.754], [0.247, 3.59, 12.662], [3.88, 3.852, 12.284], [0.52, 10.108, 14.249], [5.333, 6.336, 13.915], [2.157, 1.824, 10.499], [1.372, 3.302, 11.232], [2.413, 2.453, 15.715], [4.97, 7.912, 13.058], [2.657, 5.39, 11.678], [0.866, 0.465, 18.544], [6.057, 0.891, 18.262], [1.29, 4.361, 16.08], [2.313, 0.64, 12.535], [2.322, 9.679, 18.229], [7.642, 1.817, 12.07], [1.022, 4.565, 18.215]]}, "structure_after_r2SCAN": {"cell_angstrom": [10.5, 10.5, 29.0], "elements": "Si O Si O O Si Si O Si O O O O Si O Si O O O O Si O Si O O Si Si Si O O O O Si O O Si O O O Si O O O Si O Si O O O O O O O Si Si O O O O O O O Si Si Si O Si O O Si O O Hf Hf Hf Hf Hf O O O Hf Hf O Hf Hf O O O O O O Hf O O O O O O Hf Hf O Hf O O O O O O Hf O O O Hf O Hf O Hf Hf O O O O O Hf O Hf O O O O O Hf Hf O Hf Hf O O O O O O O O O O O O Ga O O O Ga O Dy Ga Dy Ga Dy O O O O Dy", "tags": "11110010100100000000010111100001010100101010001010110011000111111111001122212222211122112112121211111212111212122212112122121212122112212111212211111111111111111111", "positions_angstrom": [[7.713, 5.019, 9.076], [6.423, 3.754, 12.978], [0.895, 0.876, 13.243], [6.524, 8.144, 12.047], [0.617, 8.298, 5.772], [5.634, 7.336, 8.453], [7.677, 3.479, 11.963], [6.863, 6.361, 8.902], [8.016, 8.159, 12.592], [8.092, 10.269, 7.848], [0.619, 5.64, 5.908], [4.92, 8.059, 9.682], [3.835, 1.949, 5.282], [0.667, 4.243, 6.738], [4.625, 6.351, 7.627], [8.202, 0.136, 6.254], [4.425, 3.103, 7.523], [7.179, 9.641, 5.442], [0.771, 4.534, 8.336], [8.822, 2.155, 8.483], [4.677, 1.736, 8.362], [7.433, 4.09, 10.428], [8.435, 2.931, 7.116], [2.375, 8.807, 9.818], [5.076, 2.968, 18.235], [1.317, 10.072, 15.7], [3.974, 0.187, 12.782], [1.352, 7.004, 6.368], [7.817, 1.752, 6.131], [5.42, 7.312, 5.28], [9.778, 3.491, 6.416], [5.138, 9.51, 18.019], [3.579, 0.453, 5.925], [9.057, 4.051, 12.573], [2.006, 3.444, 6.305], [3.761, 8.652, 10.607], [9.753, 10.49, 5.774], [1.272, 7.04, 8.001], [3.6, 7.559, 11.844], [5.799, 8.831, 5.847], [8.487, 9.727, 12.646], [2.869, 7.014, 5.819], [4.265, 10.059, 11.286], [7.788, 0.97, 8.897], [6.238, 1.427, 8.686], [0.658, 9.84, 6.27], [9.121, 5.861, 9.341], [2.009, 0.063, 5.715], [0.765, 6.245, 10.469], [0.725, 9.852, 7.879], [8.298, 0.3, 10.265], [4.423, 3.697, 14.853], [3.978, 0.544, 7.503], [3.627, 3.347, 6.128], [9.814, 7.016, 10.296], [1.039, 0.514, 10.087], [5.976, 8.555, 7.44], [4.214, 4.76, 5.529], [7.401, 4.099, 7.639], [8.988, 7.232, 11.66], [10.245, 8.535, 9.864], [3.808, 1.901, 9.735], [4.918, 3.214, 13.293], [1.514, 5.796, 9.032], [8.665, 0.582, 11.801], [1.234, 8.449, 16.102], [0.97, 9.552, 9.427], [7.463, 4.4, 19.994], [4.566, 9.791, 5.364], [4.319, 6.324, 6.024], [10.175, 1.091, 12.202], [2.963, 5.461, 9.548], [7.177, 4.367, 22.142], [9.764, 2.614, 23.24], [4.514, 9.616, 23.233], [4.805, 5.745, 15.483], [9.766, 9.614, 23.238], [8.618, 0.867, 23.666], [5.768, 6.115, 21.657], [3.046, 6.116, 21.853], [1.93, 4.367, 22.144], [3.729, 6.246, 19.679], [2.73, 4.38, 19.988], [8.787, 2.591, 19.693], [9.764, 6.113, 23.24], [5.808, 4.37, 23.617], [9.965, 1.064, 19.365], [9.966, 4.156, 19.423], [0.558, 7.869, 23.606], [2.633, 6.287, 18.014], [3.044, 6.496, 15.226], [1.931, 7.867, 22.137], [0.489, 0.49, 16.775], [8.616, 4.367, 23.668], [9.84, 6.189, 15.931], [0.557, 4.362, 23.614], [6.742, 4.754, 16.039], [2.184, 0.891, 20.03], [1.387, 7.952, 18.069], [1.133, 6.049, 15.032], [4.951, 7.86, 19.823], [7.18, 7.862, 22.138], [7.892, 6.144, 17.971], [3.043, 2.619, 21.856], [7.507, 0.868, 20.059], [4.73, 1.569, 13.252], [10.531, 9.168, 18.895], [0.519, 2.609, 21.658], [3.496, 2.479, 19.496], [8.298, 6.113, 21.846], [7.694, 9.532, 18.07], [5.765, 2.625, 21.657], [7.181, 0.867, 22.138], [3.043, 9.617, 21.845], [8.835, 9.732, 19.639], [5.807, 0.868, 23.605], [6.591, 4.318, 17.996], [3.838, 9.594, 19.62], [8.617, 7.86, 23.666], [6.171, 7.334, 16.362], [8.293, 2.618, 21.852], [3.367, 7.87, 23.664], [7.781, 2.621, 17.996], [4.514, 2.618, 23.243], [8.142, 7.523, 14.089], [1.928, 0.866, 22.139], [5.235, 5.779, 18.398], [3.367, 0.865, 23.664], [1.064, 5.251, 13.266], [0.516, 9.618, 21.653], [5.808, 7.867, 23.609], [7.924, 6.407, 15.661], [6.345, 7.911, 18.264], [3.367, 4.37, 23.674], [4.516, 6.117, 23.242], [8.966, 5.996, 19.639], [5.766, 9.612, 21.65], [4.372, 9.495, 13.786], [7.879, 7.83, 20.025], [4.719, 0.888, 19.742], [0.523, 6.112, 21.66], [2.283, 2.532, 17.934], [0.557, 0.862, 23.612], [8.29, 9.614, 21.856], [2.693, 0.399, 15.493], [2.4, 7.854, 20.043], [0.991, 2.366, 13.952], [10.584, 6.519, 18.705], [0.307, 3.627, 12.622], [3.912, 3.886, 12.298], [0.558, 10.157, 14.24], [5.439, 6.387, 13.874], [2.171, 1.864, 10.456], [1.415, 3.345, 11.195], [2.561, 2.517, 15.604], [5.03, 7.967, 13.029], [2.719, 5.435, 11.631], [1.044, 0.457, 18.518], [6.253, 0.887, 18.188], [1.42, 4.386, 16.041], [2.371, 0.664, 12.537], [2.502, 9.675, 18.17], [7.716, 1.855, 12.084], [1.216, 4.566, 18.169]]}, "notes_on_the_results": {"known_limit": "Where our DFT code holds a lanthanide's 4f shell in the core, it uses pslibrary's PAW files with an added f projector. That projector was set by agreement with VASP, so a repeat in VASP isn't wholly independent. "}, "run_times": ["melt and quench of 2 cells with the learned potential PET-MAD, 64 runs (164 atoms): 2,379 to 7,115 s each on 4 vCPUs (AMD EPYC, Intel Xeon).", "r²SCAN relaxation in our DFT code, 128 runs (164 atoms): 133 to 1,207 s each on 16 vCPUs (AMD EPYC, Intel Xeon).", "HSE06 single point in our DFT code, 4 runs (164 atoms): 446 to 975 s each on 16 vCPUs (AMD EPYC, Intel Xeon)."]}